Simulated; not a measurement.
{"formula": "C36H30Cl4O2P2Ti", "space_group": "P-1", "property": "electric field gradients and quadrupole couplings", "method": {"name": "r²SCAN+rVV10", "program": "dft", "known_error": "In our tests on 74 crystals, 83 quadrupole couplings of various elements lay typically 10% from the measured ones, and within 25% four times in five, though small ones can be far off."}, "notes": ["The gradients are for atoms at rest. Vzz is the tensor's principal value of largest size. A coupling is the size of eQVzz/h, for the isotope's tabulated quadrupole moment Q (Stone, IAEA, INDC(NDS)-0833, 2021). A site's number counts its element's sites in the structure's order.", "Our tests had no ²H. Where water or a CH₃, NH₃ or NH₄ group turns, a measured coupling is an average, and can be far smaller.", "The remaining notes are on the crystal's structure and ground state.", "In a crystal of molecules, the gap in r²SCAN+rVV10 was typically 35 to 45% narrower than by G₀W₀ in our tests."], "caution": "Some of these results are doubtful; see the notes after them.", "values": {"sites": {"Ti": {"Vzz_1e21_V_per_m2": -3.68, "asymmetry": 0.1, "isotope": "49Ti", "quadrupole_coupling_size_MHz": 22.0, "highest_NQR_line_MHz": 4.7}, "H1": {"Vzz_1e21_V_per_m2": 2.89, "asymmetry": 0.05, "isotope": "2H", "quadrupole_coupling_size_MHz": 0.2, "highest_NQR_line_MHz": 0.152}, "H2": {"Vzz_1e21_V_per_m2": 2.81, "asymmetry": 0.08, "isotope": "2H", "quadrupole_coupling_size_MHz": 0.194, "highest_NQR_line_MHz": 0.149}, "H3": {"Vzz_1e21_V_per_m2": 2.83, "asymmetry": 0.06, "isotope": "2H", "quadrupole_coupling_size_MHz": 0.195, "highest_NQR_line_MHz": 0.149}, "H4": {"Vzz_1e21_V_per_m2": 2.76, "asymmetry": 0.07, "isotope": "2H", "quadrupole_coupling_size_MHz": 0.191, "highest_NQR_line_MHz": 0.147}, "H5": {"Vzz_1e21_V_per_m2": 2.84, "asymmetry": 0.06, "isotope": "2H", "quadrupole_coupling_size_MHz": 0.196, "highest_NQR_line_MHz": 0.15}, "H6": {"Vzz_1e21_V_per_m2": 2.89, "asymmetry": 0.06, "isotope": "2H", "quadrupole_coupling_size_MHz": 0.199, "highest_NQR_line_MHz": 0.153}, "H7": {"Vzz_1e21_V_per_m2": 2.82, "asymmetry": 0.06, "isotope": "2H", "quadrupole_coupling_size_MHz": 0.195, "highest_NQR_line_MHz": 0.149}, "H8": {"Vzz_1e21_V_per_m2": 2.88, "asymmetry": 0.04, "isotope": "2H", "quadrupole_coupling_size_MHz": 0.199, "highest_NQR_line_MHz": 0.151}, "H9": {"Vzz_1e21_V_per_m2": 2.8, "asymmetry": 0.05, "isotope": "2H", "quadrupole_coupling_size_MHz": 0.194, "highest_NQR_line_MHz": 0.148}, "H10": {"Vzz_1e21_V_per_m2": 2.87, "asymmetry": 0.06, "isotope": "2H", "quadrupole_coupling_size_MHz": 0.198, "highest_NQR_line_MHz": 0.152}, "H11": {"Vzz_1e21_V_per_m2": 2.85, "asymmetry": 0.06, "isotope": "2H", "quadrupole_coupling_size_MHz": 0.197, "highest_NQR_line_MHz": 0.15}, "H12": {"Vzz_1e21_V_per_m2": 2.81, "asymmetry": 0.05, "isotope": "2H", "quadrupole_coupling_size_MHz": 0.194, "highest_NQR_line_MHz": 0.148}, "H13": {"Vzz_1e21_V_per_m2": 2.79, "asymmetry": 0.08, "isotope": "2H", "quadrupole_coupling_size_MHz": 0.193, "highest_NQR_line_MHz": 0.148}, "H14": {"Vzz_1e21_V_per_m2": 2.9, "asymmetry": 0.04, "isotope": "2H", "quadrupole_coupling_size_MHz": 0.201, "highest_NQR_line_MHz": 0.153}, "H15": {"Vzz_1e21_V_per_m2": 2.85, "asymmetry": 0.06, "isotope": "2H", "quadrupole_coupling_size_MHz": 0.197, "highest_NQR_line_MHz": 0.151}, "C1": {"Vzz_1e21_V_per_m2": 3.3, "asymmetry": 0.03}, "C2": {"Vzz_1e21_V_per_m2": 3.48, "asymmetry": 0.06}, "C3": {"Vzz_1e21_V_per_m2": 3.06, "asymmetry": 0.17}, "C4": {"Vzz_1e21_V_per_m2": 3.03, "asymmetry": 0.1}, "C5": {"Vzz_1e21_V_per_m2": 1.8, "asymmetry": 0.78}, "C6": {"Vzz_1e21_V_per_m2": 3.1, "asymmetry": 0.15}, "C7": {"Vzz_1e21_V_per_m2": 3.22, "asymmetry": 0.17}, "C8": {"Vzz_1e21_V_per_m2": 3.08, "asymmetry": 0.07}, "C9": {"Vzz_1e21_V_per_m2": 1.75, "asymmetry": 0.85}, "C10": {"Vzz_1e21_V_per_m2": 3.61, "asymmetry": 0.03}, "C11": {"Vzz_1e21_V_per_m2": 1.72, "asymmetry": 0.87}, "C12": {"Vzz_1e21_V_per_m2": 3.53, "asymmetry": 0.06}, "C13": {"Vzz_1e21_V_per_m2": 3.34, "asymmetry": 0.07}, "C14": {"Vzz_1e21_V_per_m2": 3.02, "asymmetry": 0.1}, "C15": {"Vzz_1e21_V_per_m2": 3.22, "asymmetry": 0.15}, "C16": {"Vzz_1e21_V_per_m2": 3.17, "asymmetry": 0.16}, "C17": {"Vzz_1e21_V_per_m2": 3.25, "asymmetry": 0.18}, "C18": {"Vzz_1e21_V_per_m2": 3.17, "asymmetry": 0.05}, "P": {"Vzz_1e21_V_per_m2": 4.18, "asymmetry": 0.04}, "O": {"Vzz_1e21_V_per_m2": 10.2, "asymmetry": 0.01, "isotope": "17O", "quadrupole_coupling_size_MHz": 6.31, "highest_NQR_line_MHz": 1.89}, "Cl1": {"Vzz_1e21_V_per_m2": 8.67, "asymmetry": 0.05, "Vzz_axis": "towards a neighbouring Ti", "isotope": "35Cl", "quadrupole_coupling_size_MHz": 17.1, "highest_NQR_line_MHz": 8.57}, "Cl2": {"Vzz_1e21_V_per_m2": 8.53, "asymmetry": 0.12, "Vzz_axis": "towards a neighbouring Ti", "isotope": "35Cl", "quadrupole_coupling_size_MHz": 16.8, "highest_NQR_line_MHz": 8.44}}}, "structure": {"cell": {"a": 9.285, "b": 9.402, "c": 10.253, "alpha": 101.46, "beta": 107.2, "gamma": 94}, "sites": [["Ti", "1a", 0, 0, 0], ["H", "2i", -0.0078, 0.7957, 0.4026], ["H", "2i", 0.0298, 0.4298, 0.0969], ["H", "2i", 0.0732, 0.3367, 0.8426], ["H", "2i", 0.088, 0.0774, 0.3763], ["H", "2i", 0.1632, 0.7003, 0.5935], ["H", "2i", 0.1809, -0.0128, 0.595], ["H", "2i", 0.2701, 0.472, 0.5345], ["H", "2i", 0.2568, 0.6072, 0.9154], ["H", "2i", 0.3595, 0.8604, 0.9326], ["H", "2i", 0.3945, 0.5526, 0.2472], ["H", "2i", 0.3788, 0.3986, 0.8248], ["H", "2i", 0.3692, 0.8015, 0.33], ["H", "2i", 0.4112, 0.0899, 0.1385], ["H", "2i", 0.4494, 0.0512, 0.742], ["H", "2i", 0.4615, 0.7034, 0.542], ["C", "2i", 0.0014, 0.6198, 0.2387], ["C", "2i", 0.0394, 0.6954, 0.3782], ["C", "2i", 0.0607, 0.4913, 0.205], ["C", "2i", 0.1356, 0.6426, 0.4846], ["C", "2i", 0.1593, 0.4389, 0.3116], ["C", "2i", 0.1961, 0.5141, 0.4516], ["C", "2i", 0.2055, 0.1072, 0.4434], ["C", "2i", 0.258, 0.0551, 0.564], ["C", "2i", 0.3065, 0.197, 0.4068], ["C", "2i", 0.3557, 0.627, 0.8826], ["C", "2i", 0.3905, 0.3184, 0.1991], ["C", "2i", 0.41, 0.0909, 0.6471], ["C", "2i", 0.4143, 0.7709, 0.8933], ["C", "2i", 0.4238, 0.5105, 0.832], ["C", "2i", 0.4485, 0.4624, 0.2084], ["C", "2i", 0.4596, 0.2299, 0.4883], ["C", "2i", 0.459, 0.2014, 0.1476], ["C", "2i", 0.4886, 0.8242, 0.392], ["P", "2i", 0.235, 0.2754, 0.2597], ["O", "2i", 0.1067, 0.1703, 0.1453], ["Cl", "2i", 0.1487, 0.0549, 0.8613], ["Cl", "2i", 0.1794, 0.8575, 0.1013]], "relaxed_in": "r²SCAN+rVV10", "starting_structure": "a measured one from the Crystallography Open Database"}, "ground_state": {"method": "r²SCAN+rVV10", "program": "dft", "energy_above_hull_meV_per_atom": 142, "magnetic_order": "none"}, "notes_on_the_results": {"notes": ["By Löwdin's projections, Cl1's p orbital along the axis of Vzz holds 1.73 electrons, and the two across it 1.89 each on average; Cl2's p orbital along the axis of Vzz holds 1.73 electrons, and the two across it 1.88 each on average. These counts move charge from anions to cations, so they compare only between sites with like neighbours, and to about 0.03 electron. In our tests an imbalance of under 0.2 electron followed the gradient poorly.", "Where the asymmetry is near 1, Vzz's sign and axis say little.", "The remaining notes are on the crystal's structure and ground state.", "Its volume ends 5% smaller than in the measured structure from which it began. The calculation leaves out thermal and zero-point expansion."]}, "run_times": {"this_property": ["r²SCAN+rVV10 single point with electric field gradients (75 atoms, 48 k-points): 42 s on 16 vCPUs (Intel Xeon).", "r²SCAN+rVV10 single point (75 atoms, 48 k-points): 88 s on 16 vCPUs (Intel Xeon).", "Together these used 35 vCPU-minutes."]}}